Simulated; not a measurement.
{"formula": "La3Ti2O4N3", "space_group": "Immm", "property": "orbital make-up of the electronic states", "method": {"name": "r²SCAN, with Löwdin's projections of the states", "program": "our DFT code", "known_error": "In our tests on 61 crystals, our DFT code and VASP agreed within 0.05 eV on a centre and 1 point on a share nine times in ten, but another choice of orbitals often changes a share by 10 to 60% of itself, and typically moves a centre by 0.1 eV, or by 0.3 for an early metal's d and 0.7 for a metal's p."}, "notes": ["Our DFT code projects the states on free atoms' orbitals, made orthogonal by Löwdin's method, and our own script averages over energy, so counts and shares are approximate.", "A shell's centre is the mean energy of the middle 80% of its filled states, over all its element's atoms, and its marks are the means around their 10% and 90% points. Its count includes its share of the bonds, so a formally empty shell has one too.", "What a shell has below the lowest energy that is counted, as in the 2s bands of N, O and F, is left out, so its count can be short.", "Energies are from the valence-band top, and states are counted down to −12 eV. A shell may have gaps between its marks, so its centre is a mean and needn't be a level. Weight in a distant band can pull a mark far out, and the centre too.", "The shares of the highest filled and the lowest empty state are means over any states that are degenerate with them. Those within 0.3 eV can differ, since a flatter band nearby can outweigh that state.", "The rest of the states lies in shells that aren't named, such as most elements' outer s, or in no orbital, as between the atoms. Most metals' empty p shells aren't projected on, so their neighbours' counts and shares take in part of that weight.", "The d shell of La is wide enough to take in part of the neighbours' states, so its weight in the filled states can be too high.", "The f shell of La is empty in the free atom, so its count is mixed in from other states, and its weight in the filled states depends much on the projection.", "r²SCAN puts the empty f levels of La too low, so their share of the lowest empty states can be too high.", "The remaining notes are on the crystal's structure and ground state.", "The gap in r²SCAN is typically 20 to 30% too narrow, by our tests."], "values": {"filled_shells": {"La 5d": {"electrons_per_atom": 1.2, "centre_eV": -3.08, "lower_mark_eV": -4.7, "upper_mark_eV": -1.1}, "La 4f": {"electrons_per_atom": 0.2, "centre_eV": -2.01, "lower_mark_eV": -4.1, "upper_mark_eV": -0.4}, "Ti 3d": {"electrons_per_atom": 2.1, "centre_eV": -3.39, "lower_mark_eV": -5.2, "upper_mark_eV": -1.4}, "O 2p": {"electrons_per_atom": 4.8, "centre_eV": -3.39, "lower_mark_eV": -5.1, "upper_mark_eV": -1.6}, "N 2p": {"electrons_per_atom": 4.1, "centre_eV": -2.02, "lower_mark_eV": -3.8, "upper_mark_eV": -0.4}}, "shares_within_0.3_eV_of_the_valence_band_top_percent": {"N 2p": 74, "La 5d": 8, "O 2p": 8, "La 4f": 5, "Ti 3d": 2, "the rest": 3}, "shares_within_0.3_eV_of_the_conduction_band_bottom_percent": {"Ti 3d": 80, "La 5d": 12, "La 4f": 4, "N 2p": 2, "O 2p": 1, "the rest": 1}, "shares_of_the_highest_filled_state_percent": {"N 2p": 82, "La 4f": 8, "La 5d": 5, "O 2p": 2, "the rest": 3}, "shares_of_the_lowest_empty_state_percent": {"Ti 3d": 86, "La 5d": 11, "La 4f": 2, "the rest": 1}}, "structure": {"cell": {"a": 3.871, "b": 3.985, "c": 20.709}, "sites": [["La", "2a", 0, 0, 0], ["La", "4i", 0, 0, 0.182], ["Ti", "4i", 0, 0, 0.407], ["O", "4i", 0, 0, 0.2961], ["O", "4j", 0.5, 0, 0.397], ["N", "2c", 0.5, 0.5, 0], ["N", "4j", 0.5, 0, 0.1006]], "relaxed_in": "r²SCAN", "starting_structure": "a calculated one from the Materials Project"}, "ground_state": {"method": "r²SCAN", "program": "our DFT code", "energy_above_hull_meV_per_atom": 33, "magnetic_order": "none"}, "run_times": {"this_property": ["Our DFT code, r²SCAN single point with density of states (12 atoms, 7×7×7 k-mesh, 15×15×15 k-mesh for the density of states): 30 s on 16 vCPUs (AMD EPYC)."]}}